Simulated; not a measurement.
{"material": "amorphous Zn₅₄Ga₄₆ oxide", "family": "amorphous oxide semiconductors", "design": {"base": "Zn", "second": "Ga", "second_percent": 46, "third": null, "third_percent": 0, "fourth": null, "fourth_percent": 0}, "nominal_atomic_percent": {"Ga": 20.63, "O": 55.16, "Zn": 24.22}, "method": "One cell of this glass, which learned potentials quenched from the melt and DFT then relaxed. One cell's values scatter about the glass's. Springs kept the hot anions from pairing. So fast a quench leaves more disorder than a real glass has, and the composition may really crystallise or unmix. VASP then calculated the cells in r²SCAN+rVV10 at one k-point, without spin. A cell counts as relaxed if no force is over 0.15 eV/Å. A learned potential proposes how the ions follow a strain or a field, and directions in which it slides are pinned. That can leave one cell's modulus a fifth too high. The moduli are Voigt's averages, an upper bound. Neighbours are counted within 1.32 times the cation's usual distance to its three nearest anions, and their means are over the cations. The mean bond length averages each kind of bond's median. The formation energy is from the elements' crystals and molecules, whose runs had their own cutoff and k-meshes, with no correction. The electrons' responses are plain r²SCAN's. ε∞ is from our DFT code, by perturbation theory on a 3×3×3 mesh, with the cells as VASP had relaxed them. The ions' part of κ is VASP's, with Born charges from a finite field at one k-point. The spectrum is VASP's, of independent electrons on a 3×3×3 mesh, with the empty bands raised by HSE06's shift. Tauc's line is fitted where α is 30,000 to 200,000 per cm, and no gap is given where it ends well below the cells' lowest transitions. The index is at 633 nm, from our DFT code's ε∞, with that spectrum's dispersion.", "check_against_measurements": {"summary": "Against measurements on dense films and bulk glasses of oxides and oxynitrides, this method's mean error, and its root-mean-square error in a change, were: density 1% low and 5% (45 cases); Young's modulus 18% low and 21% (29 cases); index 1% high and 3% (34 cases); dielectric constant κ 3% low and 37% (76 cases); Tauc gap 13% low and 23% (31 cases, and 1 with no value). Over amorphous materials of all sorts, they were 1% high and 2% for 50 bond lengths, and 1% high and 13% for 53 coordination numbers. No formation energy or thermal conductivity was compared. Those cases had ε∞ from VASP's finite field at one k-point, so the index and κ with our DFT code's ε∞ haven't been compared with measurements.", "properties": {"density": {"bar": "met", "least_change_taken_as_resolved": "12%"}, "Young's modulus": {"bar": "missed, with an error in a change of 21% (23% among films), against a bar of 11% and 64% for predicting no change", "least_change_taken_as_resolved": "26%"}, "refractive index": {"bar": "missed, with an error in a change of 4.1% among films, against a bar of 3.5% and 19% for predicting no change", "least_change_taken_as_resolved": "7%"}, "dielectric constant κ": {"bar": "missed, with an error in a change of 37% (45% among films), against a bar of 15% and 90% for predicting no change", "least_change_taken_as_resolved": "57%"}, "mean bond length": {"bar": "missed, with an error in a change of 2.7% among films, against a bar of 2% and 22% for predicting no change", "least_change_taken_as_resolved": "4%"}, "mean coordination number": {"bar": "missed, with an error in a change of 13% (15% among films), against a bar of 10% and 69% for predicting no change", "least_change_taken_as_resolved": "17%"}}}, "atoms_in_the_cell": {"Ga": 20, "O": 54, "Zn": 24}, "density_g_per_cm3": 5.258, "youngs_modulus_gpa": 93.493, "mean_coordination": 4.182, "mean_bond_length_angstrom": 1.926, "formation_energy_ev_per_atom": -1.769, "static_dielectric_constant": 12.334, "refractive_index": 1.982, "bulk_modulus_gpa": 88.073, "shear_modulus_gpa": 35.332, "electronic_dielectric_constant": 3.771, "hse06_gap_between_levels_at_gamma_ev": 2.984, "failures": [], "structure_from_the_learned_potential": {"cubic_cell_side_angstrom": 10.694, "positions_angstrom": {"Ga": [[7.789, 8.761, 2.451], [2.461, 3.586, 10.391], [9.266, 3.176, 4.677], [6.673, 2.224, 6.191], [7.27, 1.539, 9.604], [0.577, 8.118, 9.246], [10.658, 8.505, 1.616], [2.233, 5.921, 7.537], [9.919, 1.993, 0.699], [2.978, 9.059, 0.353], [5.404, 3.513, 1.04], [6.581, 5.346, 7.153], [7.188, 1.472, 2.898], [9.704, 0.313, 3.641], [1.78, 0.441, 2.416], [8.235, 4.492, 1.932], [4.374, 1.094, 9.925], [9.684, 5.357, 7.046], [6.565, 8.467, 7.569], [5.023, 6.803, 1.929]], "O": [[2.144, 7.54, 8.393], [10.177, 6.76, 9.754], [7.007, 8.013, 9.282], [1.51, 2.388, 9.415], [0.142, 6.774, 2.197], [6.061, 3.969, 6.018], [4.611, 1.851, 8.279], [5.049, 9.475, 7.677], [0.982, 1.813, 1.411], [3.119, 10.418, 9.75], [9.138, 1.591, 9.788], [4.025, 3.638, 3.606], [2.498, 1.009, 3.988], [5.482, 0.932, 2.62], [7.484, 1.73, 7.745], [0.384, 1.467, 7.083], [7.798, 5.752, 0.682], [6.043, 0.312, 10.285], [8.863, 1.376, 2.102], [0.189, 9.705, 8.497], [5.697, 6.156, 3.566], [1.725, 4.702, 0.926], [8.921, 8.73, 1.014], [3.014, 4.825, 8.965], [3.386, 7.235, 2.74], [6.704, 3.425, 2.418], [8.171, 5.378, 8.099], [3.14, 6.08, 5.943], [6.08, 8.458, 1.734], [2.694, 3.152, 6.389], [7.758, 2.065, 4.658], [4.282, 7.831, 10.637], [10.194, 9.959, 5.101], [5.399, 1.064, 5.507], [7.687, 9.339, 6.434], [6.73, 3.083, 10.458], [0.257, 10.067, 2.537], [5.208, 8.824, 4.461], [2.441, 10.468, 6.977], [10.576, 1.995, 4.128], [3.182, 10.09, 1.83], [8.839, 4.659, 3.668], [9.38, 3.622, 6.424], [4.895, 5.288, 0.848], [8.403, 7.634, 3.762], [0.655, 5.035, 7.724], [9.925, 6.692, 5.83], [1.236, 8.543, 0.266], [9.811, 3.843, 1.121], [7.814, 10.318, 3.528], [1.152, 4.789, 3.8], [5.541, 5.005, 8.619], [6.247, 6.967, 6.46], [3.943, 2.575, 0.345]], "Zn": [[3.278, 8.967, 7.931], [5.736, 4.325, 4.056], [1.201, 3.195, 7.684], [8.432, 7.348, 10.347], [1.48, 0.528, 8.786], [6.507, 10.145, 5.16], [4.258, 1.771, 3.896], [4.01, 7.253, 4.66], [4.366, 6.057, 9.793], [2.016, 5.988, 2.446], [10.116, 6.146, 3.953], [6.727, 7.353, 4.643], [4.825, 9.781, 2.818], [4.222, 0.498, 6.925], [2.757, 4.4, 4.874], [9.137, 8.43, 5.531], [0.519, 10.132, 6.627], [4.179, 3.63, 7.757], [0.002, 5.528, 0.432], [9.381, 1.954, 7.714], [5.923, 9.051, 10.454], [0.834, 3.4, 2.536], [7.242, 4.818, 9.757], [1.505, 1.705, 5.444]]}}, "structure_relaxed_by_dft": {"cubic_cell_side_angstrom": 10.653, "positions_angstrom": {"Ga": [[7.767, 8.735, 2.422], [2.412, 3.527, 10.386], [9.249, 3.18, 4.682], [6.663, 2.223, 6.161], [7.223, 1.527, 9.576], [0.574, 8.064, 9.187], [10.614, 8.474, 1.607], [2.248, 5.882, 7.499], [9.921, 1.995, 0.665], [2.968, 8.988, 0.354], [5.326, 3.454, 1.117], [6.554, 5.341, 7.131], [7.179, 1.476, 2.871], [9.684, 0.337, 3.601], [1.809, 0.451, 2.388], [8.197, 4.492, 1.94], [4.347, 1.055, 9.905], [9.636, 5.354, 7.07], [6.546, 8.457, 7.534], [4.986, 6.78, 1.9]], "O": [[2.162, 7.501, 8.359], [10.129, 6.694, 9.668], [6.962, 7.948, 9.237], [1.407, 2.367, 9.402], [0.128, 6.741, 2.185], [6.042, 3.967, 5.982], [4.577, 1.833, 8.265], [5.035, 9.468, 7.647], [1.021, 1.83, 1.391], [3.085, 10.34, 9.691], [9.102, 1.582, 9.732], [4.022, 3.634, 3.511], [2.522, 0.975, 3.977], [5.465, 0.962, 2.555], [7.437, 1.71, 7.721], [0.369, 1.466, 7.036], [7.745, 5.758, 0.701], [6.017, 0.279, 10.262], [8.858, 1.367, 2.068], [0.166, 9.655, 8.449], [5.665, 6.147, 3.548], [1.71, 4.692, 0.944], [8.89, 8.714, 0.974], [2.972, 4.761, 8.945], [3.356, 7.24, 2.726], [6.692, 3.413, 2.445], [8.121, 5.367, 8.12], [3.167, 6.048, 5.911], [6.057, 8.43, 1.727], [2.722, 3.124, 6.348], [7.761, 2.037, 4.641], [4.273, 7.753, 10.617], [10.165, 9.931, 5.049], [5.378, 1.079, 5.462], [7.689, 9.348, 6.428], [6.657, 3.047, 10.457], [0.281, 10.039, 2.505], [5.2, 8.809, 4.449], [2.421, 10.433, 6.929], [10.572, 2.025, 4.094], [3.209, 10.063, 1.794], [8.805, 4.662, 3.678], [9.301, 3.617, 6.438], [4.864, 5.234, 0.854], [8.394, 7.607, 3.736], [0.665, 5.001, 7.676], [9.892, 6.691, 5.847], [1.226, 8.48, 0.25], [9.767, 3.837, 1.119], [7.779, 10.285, 3.502], [1.142, 4.787, 3.819], [5.493, 4.98, 8.576], [6.226, 6.96, 6.42], [3.881, 2.516, 0.376]], "Zn": [[3.268, 8.955, 7.915], [5.729, 4.324, 4.049], [1.214, 3.168, 7.642], [8.401, 7.31, 10.284], [1.448, 0.523, 8.751], [6.505, 10.125, 5.138], [4.257, 1.774, 3.872], [4.006, 7.243, 4.639], [4.305, 5.995, 9.765], [2.007, 5.971, 2.449], [10.085, 6.144, 3.961], [6.716, 7.33, 4.608], [4.824, 9.765, 2.81], [4.196, 0.517, 6.876], [2.775, 4.38, 4.834], [9.102, 8.412, 5.509], [0.505, 10.087, 6.586], [4.18, 3.61, 7.732], [10.645, 5.507, 0.427], [9.34, 1.956, 7.715], [5.909, 8.995, 10.421], [0.802, 3.397, 2.553], [7.156, 4.787, 9.764], [1.519, 1.673, 5.422]]}}, "run_times": ["melt and quench on the learned potential PET-MAD-S 1.6, 6 runs (96 to 98 atoms): 5,870 to 8,050 s each on 4 vCPUs (AMD EPYC).", "r²SCAN response to a field in our DFT code, 4 runs (96 to 98 atoms): 24 to 33 s each on one H100."]}